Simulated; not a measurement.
{"formula": "La2O3", "space_group": "Ia-3", "property": "a dopant's or impurity's charge states, levels and formation energy", "of": {"defect": "Cd on La's site", "site": ["La", "8a", 0, 0, 0]}, "series": ["Guests on La's site in La2O3 (Ia-3)", "Cd on La's site in different crystals"], "results": {"r²SCAN": {"method": {"name": "r²SCAN supercell at one k-point, searched from several starting structures in PBEsol, corrected for its size, and set against HSE06's band edges, with the energies of the states that are stable or nearly so from a larger supercell of 160 atoms", "program": "VASP 6.6.1 for the supercells and the alignment of the band edges, and our DFT code for the host's permittivities, gap in HSE06 and competing phases, with our own scripts for the search, the relaxations and the size correction", "known_error": "As it's run here, 23 levels of single acceptors were 0.20 eV from measured ones on average, or 48% of their mean depth, and mostly too deep. It gave no value for 1 more, which may be the harder ones. The tests of the method as it's run here weren't blind: the calculation, and our rules for which values count, were refined after results on those cases had been seen, though nothing was fitted to them. With earlier builds and no larger supercell, a blind test missed our pass mark on 15 acceptors, whose depths were 0.20 eV from measured ones on average (75% of the mean depth), and mostly too large. Localised holes have come out as much as 0.8 eV too deep, which for Zn in Ga₂O₃ was 108% of the measured depth. Formation energies were checked only for 8 interstitial 3d metals in Si, and were 0.43 eV (16%) from measured ones on average, and mostly too low.", "formation_energies": "They are VASP's, all lowered by 0.10 eV, which is our DFT code's difference from it on single points at a charge of −1, each with its own elements. That is because VASP's PAW files here are lighter."}, "values": {"host_band_gap_in_HSE06_eV": 4.92, "stable_charges": [1, 0, -1, -3], "further_charges_may_be_stable": true, "transition_levels": [{"charges": "+1/0", "above_valence_band_eV": null, "below_conduction_band_eV": null}, {"charges": "0/-1", "rests_on": "the carrier's orbital in the distorted cell without it, which avoids self-interaction", "above_valence_band_eV": 0.93, "below_conduction_band_eV": 4.0, "kind": "hole localised at the defect"}, {"charges": "-1/-3", "above_valence_band_eV": 4.22, "below_conduction_band_eV": 0.71}], "formation_energy_with_fermi_level_at_valence_band_top_eV": {"+1": 1.49, "0": 2.15, "-1": 3.08, "-2": 7.78, "-3": 11.52}, "formation_energy_with_fermi_level_in_mid_gap_eV": 0.62, "growth_for_these_energies": {"favours_the_defect": "most", "chemical_potentials_from_elements_at_0_K_eV": {"Cd": -1.42, "La": -7.53}, "in_equilibrium_with": ["O₂ gas at 1000 K and 1 bar", "solid CdO from the Materials Project"]}, "unpaired_electrons": {"+1": 0, "0": 1, "-1": 0, "-3": 0}, "capture_of_a_carrier": {"charge_before": 0, "captures": "electron", "zero_phonon_line_eV": 4.0, "relaxation_energy_eV": 0.95, "mean_phonon_energy_meV": 45, "huang_rhys_factor": 21.2, "classical_barrier_to_nonradiative_capture_eV": 2.44, "emission_peak_if_radiative_eV": 3.05, "emission_width_at_300_K_eV": 0.58}}, "bader_charges": {"method": "Bader's partition of r²SCAN's density in our DFT code, on VASP's structures and spins, in units of e. They are usually much smaller than formal charges.", "by_the_cell's_charge": {"+2": {"guest": 1.23, "atom_that_it_replaces": 2.11, "nearest_neighbours": [{"element": "O", "count": 4, "mean_charge": -1.13, "in_the_perfect_crystal": -1.4}]}, "+1": {"guest": 1.24, "atom_that_it_replaces": 2.11, "nearest_neighbours": [{"element": "O", "count": 4, "mean_charge": -1.19, "in_the_perfect_crystal": -1.4}]}, "−1": {"guest": 1.27, "atom_that_it_replaces": 2.11, "nearest_neighbours": [{"element": "O", "count": 6, "mean_charge": -1.37, "in_the_perfect_crystal": -1.4}]}, "−3": {"guest": 0.09, "atom_that_it_replaces": 2.11, "nearest_neighbours": [{"element": "O", "count": 6, "mean_charge": -1.38, "in_the_perfect_crystal": -1.4}]}}}, "second_code": {"method": "Our DFT code repeated the stable states in r²SCAN as single points on VASP's structures and spins, with its own PAW files and its own energies of the elements. It then searched each for a lower electronic state, with the spin free and the atoms held. The structures, the band edges, any change in a larger supercell and any hydrogen-like estimate are taken from the first calculation, so those aren't checked. For a localised carrier only the closed shell at its structure was repeated, since its energy is taken from that.", "levels_above_valence_band": {"(0/−1)": {"VASP_eV": 0.93, "dft_eV": 0.93, "difference_as_percent_of_the_gap": 0.1}, "(−1/−3)": {"VASP_eV": 4.22, "dft_eV": 4.23, "difference_as_percent_of_the_gap": 0.3}}, "formation_energy_from_the_elements_in_mid_gap": {"VASP_eV": 6.83, "dft_eV": 6.73, "difference_as_percent": -1.4}, "search_by_charge": {"+2": "It found no state more than 0.05 eV lower.", "+1": "It found no state more than 0.05 eV lower.", "−1": "It found no state more than 0.05 eV lower.", "−3": "It found no state more than 0.05 eV lower."}}, "g0w0": {"method": "Our DFT code ran G₀W₀ from r²SCAN, without spin–orbit coupling, on the host's own cell, with a k-mesh of 2×2×2, and on the defect's closed shells, with the supercell's 80 sites and one k-point. A closed shell's quasiparticle gives the level with the atoms held, and our own code corrects that for the cell's size, taking its charge as a point. VASP's energy of the relaxation that follows is added where an electron leaves, and subtracted where one arrives. A level that takes several electrons at once is the mean of its steps. These levels weren't converged in the cell's size or checked against measurements, and a d or f level can depend strongly on the functional from which G₀W₀ starts.", "host's_gap_eV": 5.26, "levels": {"(−1/−3)": {"r²SCAN's_level_as_percent_of_HSE06's_gap": 86, "G₀W₀'s_level_above_its_valence_band_eV": 4.49, "as_percent_of_its_gap": 85, "steps": [{"from_charge": -1, "to_charge": -2, "G₀W₀'s_level_with_the_atoms_held_eV": 5.56, "r²SCAN's_relaxation_energy_eV": 0.43, "change_in_a_larger_supercell_eV": -0.01}, {"from_charge": -3, "to_charge": -2, "G₀W₀'s_level_with_the_atoms_held_eV": 2.61, "r²SCAN's_relaxation_energy_eV": 1.33, "change_in_a_larger_supercell_eV": -0.1}]}}}}, "HSE06": {"method": {"name": "HSE06 supercell at one k-point, with the atoms relaxed from where r²SCAN left them after a search in PBEsol, and also from where the other hybrid did, and corrected for its size, with r²SCAN's changes of energy in a larger supercell of 160 atoms", "program": "Our DFT code, after the semilocal runs in VASP 6.6.1, with our own scripts for the search, the relaxations and the size correction", "known_error": "As it's run here, 22 levels of single acceptors were 0.12 eV from measured ones on average, or 29% of their mean depth. It gave no value for 2 more, which may be the harder ones. The tests of the method as it's run here weren't blind: the calculation, and our rules for which values count, were refined after results on those cases had been seen, though nothing was fitted to them. It usually binds a localised hole less deeply than the study in r²SCAN does."}, "values": {"host_band_gap_eV": 4.94, "stable_charges": [1, -1, -3], "further_charges_may_be_stable": true, "transition_levels": [{"charges": "+1/-1", "above_valence_band_eV": 0.98, "below_conduction_band_eV": 3.97}, {"charges": "-1/-3", "above_valence_band_eV": 4.23, "below_conduction_band_eV": 0.72}]}}, "DD-RSH-CAM": {"method": {"name": "DD-RSH-CAM supercell at one k-point, with the atoms relaxed from where r²SCAN left them after a search in PBEsol, and also from where the other hybrid did, and corrected for its size, with r²SCAN's changes of energy in a larger supercell of 160 atoms", "program": "Our DFT code, after the semilocal runs in VASP 6.6.1, with our own scripts for the search, the relaxations and the size correction", "known_error": "As it's run here, 20 levels of single acceptors were 0.53 eV from measured ones on average, or 122% of their mean depth, and mostly too deep. We count that as a miss. It gave no value for 4 more, which may be the harder ones. The tests of the method as it's run here weren't blind: the calculation, and our rules for which values count, were refined after results on those cases had been seen, though nothing was fitted to them. Localised holes have come out over 1 eV too deep, which for Li in MgO is over 150% of the measured depth."}, "values": {"host_band_gap_eV": 6.22, "stable_charges": [1, -1, -3], "further_charges_may_be_stable": true, "transition_levels": [{"charges": "+1/-1", "above_valence_band_eV": 1.98, "below_conduction_band_eV": 4.23}, {"charges": "-1/-3", "above_valence_band_eV": 5.19, "below_conduction_band_eV": 1.02}]}}}, "formation_energy_from_the_elements_in_mid_gap": {"about": "The guest comes from its element at 0 K, and any atom that it replaces returns to its own, so no compound limits their chemical potentials. The Fermi level is in the middle of HSE06's gap, and each method has its own lowest charge there. The elements have r²SCAN's structures and magnetic orders in each method, but for weak moments and moves worth under 0.05 eV, and any change that r²SCAN found in a larger supercell is added in each. Unless it's noted otherwise, the r²SCAN and rev-vdW-DF2 values are VASP's, shifted by our DFT code's difference from it on single points in r²SCAN. The HSE06 value comes from the same code and supercells as its levels, with no dispersion forces. The rev-vdW-DF2 value comes from single points in VASP on r²SCAN's structures and spins, at each charge within 0.5 eV of the lowest in r²SCAN. HSE06's and rev-vdW-DF2's formation energies haven't been checked against measurements. HSE06's value rests on elemental La, and a hybrid is poorly suited to a metal with partly filled d bands.", "r²SCAN": {"program": "VASP, shifted towards our DFT code", "charge": -1, "energy_eV": 6.73}, "HSE06": {"program": "our DFT code", "charge": -1, "energy_eV": 6.86, "by_charge_with_fermi_level_at_valence_band_top_eV": {"+1": 7.38, "−1": 9.33, "−3": 17.79}}, "rev-vdW-DF2": {"program": "VASP, shifted towards our DFT code", "charge": -1, "energy_eV": 6.48}, "agreement": {"on_the_sign": "they agree", "spread_eV": 0.38, "spread_as_percent_of_the_mean_size": 6}}, "explaining_quantities": {"about": "These are for the first supercell, and the charges that came out stable, except those whose energy is only an estimate. Each functional relaxes from the last one's structure, and stops once it's predicted to gain under 8 meV more (16 in r²SCAN, after its first step), so distances may be a few hundredths of an Å off its own minimum, or still the last one's. One k-point can split bonds that should be equal, by as much as 6% for a soft centre in a narrow gap, and so a splitting of that size doesn't show a real distortion. A guest's move off its site may be false too. Orbitals are Kohn–Sham ones at the supercell's one k-point, which misses the band edges, and count from that functional's own valence-band top with no correction for the cell's charge, so they aren't transition levels. The nearest atoms needn't all be bonded.", "host_band_edges_on_r²SCAN's_structure_with_the_mean_potentials_aligned": {"r²SCAN": {"valence_band_top_eV": 0.0, "conduction_band_bottom_eV": 3.9}, "HSE06": {"valence_band_top_eV": -0.68, "conduction_band_bottom_eV": 4.25}}, "host_static_permittivity_in_r²SCAN_principal_values": [17.3, 17.3, 17.3], "r²SCAN": {"moments_and_shares": "within VASP's atomic spheres", "nearest_atoms_of_the_replaced_atom_Å": {"O": [2.45, 2.45, 2.45, 2.45, 2.45, 2.45]}, "by_charge": {"+2": {"is_settled": false, "nearest_atoms_Å": {"O": [2.16, 2.21, 2.24, 2.24, 2.75, 2.89]}, "largest_move_of_a_host_atom_Å": 1.58, "the_cell's_moment_μB": 1, "moment_on_the_guest_μB": 0.0, "highest_filled_orbital": {"eV": -0.08, "percent_on_the_guest": 1}, "lowest_empty_orbital": {"eV": 0.48, "percent_on_the_guest": 0}}, "+1": {"nearest_atoms_Å": {"O": [2.18, 2.19, 2.23, 2.3, 2.83, 2.92]}, "guest_off_its_site_Å": 0.52, "largest_move_of_a_host_atom_Å": 1.44, "the_cell's_moment_μB": 0, "highest_filled_orbital": {"eV": 0.09, "percent_on_the_guest": 1}, "lowest_empty_orbital": {"eV": 3.4, "percent_on_the_guest": 5}}, "0": {"nearest_atoms_Å": {"O": [2.32, 2.35, 2.35, 2.36, 2.49, 2.55]}, "guest_off_its_site_Å": 0.11, "largest_move_of_a_host_atom_Å": 0.25, "percent_of_the_trapped_carrier_on_the_guest": 5}, "-1": {"nearest_atoms_Å": {"O": [2.43, 2.43, 2.44, 2.47, 2.47, 2.5]}, "guest_off_its_site_Å": 0.03, "largest_move_of_a_host_atom_Å": 0.07, "the_cell's_moment_μB": 0, "highest_filled_orbital": {"eV": 0.05, "percent_on_the_guest": 5}, "lowest_empty_orbital": {"eV": 4.0, "percent_on_the_guest": 15}}, "-3": {"nearest_atoms_Å": {"O": [2.79, 2.8, 2.81, 3.24, 3.25, 3.26]}, "guest_off_its_site_Å": 0.92, "largest_move_of_a_host_atom_Å": 0.62, "the_cell's_moment_μB": 0, "highest_filled_orbital": {"eV": 2.01, "percent_on_the_guest": 44}, "lowest_empty_orbital": {"eV": 4.22, "percent_on_the_guest": 4}}}}, "HSE06": {"moments_and_shares": "Hirshfeld's and Voronoi's, in our DFT code", "nearest_atoms_of_the_replaced_atom_Å": {"O": [2.45, 2.45, 2.45, 2.45, 2.45, 2.45]}, "by_charge": {"+3": {"is_settled": false, "nearest_atoms_Å": {"O": [2.12, 2.12, 2.2, 2.32, 2.75, 2.89]}, "guest_off_its_site_Å": 0.89, "largest_move_of_a_host_atom_Å": 1.59, "the_cell's_moment_μB": 0, "highest_filled_orbital": {"eV": -0.1, "percent_on_the_guest": 2}, "lowest_empty_orbital": {"eV": 4.35, "percent_on_the_guest": 5}}, "+2": {"is_settled": false, "nearest_atoms_Å": {"O": [2.14, 2.19, 2.26, 2.26, 2.84, 2.95]}, "guest_off_its_site_Å": 0.66, "largest_move_of_a_host_atom_Å": 1.66, "the_cell's_moment_μB": 1, "moment_on_the_guest_μB": 0.0, "highest_filled_orbital": {"eV": -0.07, "percent_on_the_guest": 0}, "lowest_empty_orbital": {"eV": 1.89, "percent_on_the_guest": 1}}, "+1": {"nearest_atoms_Å": {"O": [2.18, 2.19, 2.22, 2.3, 2.8, 2.99]}, "guest_off_its_site_Å": 0.53, "largest_move_of_a_host_atom_Å": 1.45, "the_cell's_moment_μB": 0, "highest_filled_orbital": {"eV": 0.04, "percent_on_the_guest": 1}, "lowest_empty_orbital": {"eV": 4.57, "percent_on_the_guest": 6}}, "-1": {"nearest_atoms_Å": {"O": [2.44, 2.44, 2.44, 2.47, 2.48, 2.5]}, "guest_off_its_site_Å": 0.03, "largest_move_of_a_host_atom_Å": 0.07, "the_cell's_moment_μB": 0, "highest_filled_orbital": {"eV": 0.04, "percent_on_the_guest": 4}, "lowest_empty_orbital": {"eV": 5.02, "percent_on_the_guest": 10}}, "-3": {"nearest_atoms_Å": {"O": [2.81, 2.82, 2.83, 3.24, 3.24, 3.25]}, "guest_off_its_site_Å": 0.91, "the_cell's_moment_μB": 0, "highest_filled_orbital": {"eV": 2.38, "percent_on_the_guest": 48}, "lowest_empty_orbital": {"eV": 5.25, "percent_on_the_guest": 8}}}}, "DD-RSH-CAM": {"moments_and_shares": "Hirshfeld's and Voronoi's, in our DFT code", "nearest_atoms_of_the_replaced_atom_Å": {"O": [2.45, 2.45, 2.45, 2.45, 2.45, 2.45]}, "by_charge": {"+3": {"is_settled": false, "nearest_atoms_Å": {"O": [2.13, 2.13, 2.19, 2.31, 2.69, 2.86]}, "guest_off_its_site_Å": 0.83, "largest_move_of_a_host_atom_Å": 1.6, "the_cell's_moment_μB": 0, "highest_filled_orbital": {"eV": -0.09, "percent_on_the_guest": 2}, "lowest_empty_orbital": {"eV": 5.81, "percent_on_the_guest": 6}}, "+2": {"is_settled": false, "nearest_atoms_Å": {"O": [2.14, 2.18, 2.25, 2.26, 2.89, 2.95]}, "guest_off_its_site_Å": 0.66, "largest_move_of_a_host_atom_Å": 1.7, "the_cell's_moment_μB": 1, "moment_on_the_guest_μB": 0.0, "highest_filled_orbital": {"eV": -0.06, "percent_on_the_guest": 0}, "lowest_empty_orbital": {"eV": 4.01, "percent_on_the_guest": 1}}, "+1": {"nearest_atoms_Å": {"O": [2.18, 2.19, 2.21, 2.28, 2.8, 3.05]}, "guest_off_its_site_Å": 0.54, "largest_move_of_a_host_atom_Å": 1.49, "the_cell's_moment_μB": 0, "highest_filled_orbital": {"eV": 0.08, "percent_on_the_guest": 1}, "lowest_empty_orbital": {"eV": 5.92, "percent_on_the_guest": 6}}, "-1": {"nearest_atoms_Å": {"O": [2.44, 2.44, 2.44, 2.48, 2.48, 2.5]}, "guest_off_its_site_Å": 0.03, "largest_move_of_a_host_atom_Å": 0.07, "the_cell's_moment_μB": 0, "highest_filled_orbital": {"eV": 0.06, "percent_on_the_guest": 3}, "lowest_empty_orbital": {"eV": 6.33, "percent_on_the_guest": 9}}, "-3": {"nearest_atoms_Å": {"O": [2.81, 2.82, 2.83, 3.24, 3.24, 3.25]}, "guest_off_its_site_Å": 0.87, "the_cell's_moment_μB": 0, "highest_filled_orbital": {"eV": 2.92, "percent_on_the_guest": 50}, "lowest_empty_orbital": {"eV": 6.55, "percent_on_the_guest": 9}}}}}, "structure": {"host": {"relaxed_in": "r²SCAN", "relaxed_by": "our DFT code", "cell": {"a": 11.379}, "sites": [["La", "8a", 0, 0, 0], ["La", "24d", 0.2789, 0, 0.25], ["O", "48e", 0.102, 0.1393, 0.6285]], "starting_structure": "a calculated one from the Materials Project"}, "defect_in_r²SCAN": {"supercell_vectors_Å": [[0.0, 0.0, -11.379], [0.0, 11.379, 0.0], [11.379, 0.0, 0.0]], "the_16_nearest_atoms_from_the_guest_by_charge_Å": {"+2, not settled": [["O", -1.05, 1.08, 1.55], ["O", -1.35, 0.64, -1.63], ["O", 1.01, -1.98, 0.2], ["O", 1.76, 0.84, -1.11], ["O", -1.34, -2.06, 1.23], ["O", 1.29, -2.33, -1.13], ["La", -2.71, 1.91, 0.03], ["La", 0.17, 2.26, -2.5], ["La", -2.3, -0.61, 2.88], ["La", 2.72, -0.56, -2.76], ["La", 0.18, 2.24, 3.23], ["La", 3.02, 2.55, 0.07], ["O", -1.41, 3.63, -1.1], ["O", 1.35, 3.5, 1.53], ["La", -2.99, -0.64, -2.79], ["La", 0.13, -3.53, 2.53]], "+1": [["O", 1.15, -1.83, 0.29], ["O", -1.04, 1.16, 1.53], ["O", -1.35, 0.73, -1.61], ["O", 1.73, 1.0, -1.13], ["O", 1.33, -2.2, -1.18], ["O", -1.61, -2.03, 1.36], ["La", -2.71, 2.03, 0.03], ["La", 0.15, 2.38, -2.49], ["La", -2.37, -0.49, 2.89], ["La", 2.69, -0.45, -2.74], ["La", 0.16, 2.35, 3.23], ["La", 2.98, 2.68, 0.06], ["La", -3.0, -0.51, -2.8], ["La", 0.07, -3.34, 2.44], ["O", 1.32, 3.62, 1.52], ["O", -1.43, 3.75, -1.11]], "0": [["O", 1.48, -1.14, 1.38], ["O", -1.07, 1.49, 1.47], ["O", -1.41, 1.03, -1.58], ["O", 1.08, -1.63, -1.32], ["O", 1.67, 1.41, -1.18], ["O", -1.59, -1.6, 1.19], ["La", -2.75, 2.37, 0.01], ["La", 0.05, 2.72, -2.47], ["La", -2.43, -0.11, 2.81], ["La", 2.55, -0.04, -2.8], ["La", 0.03, -2.91, 2.45], ["La", 2.93, -2.61, -0.01], ["La", 0.06, 2.73, 3.16], ["La", -3.1, -0.11, -2.83], ["La", 2.88, 3.06, 0.02], ["La", -2.77, -3.27, 0.0]], "-1": [["O", 1.46, -1.15, 1.57], ["O", 1.58, 1.45, -1.14], ["O", -1.14, 1.58, 1.46], ["O", -1.49, 1.12, -1.62], ["O", -1.61, -1.49, 1.13], ["O", 1.15, -1.64, -1.5], ["La", -2.81, 2.44, -0.01], ["La", 0.0, -2.81, 2.45], ["La", -2.48, -0.02, 2.78], ["La", -0.01, 2.78, -2.48], ["La", 2.46, -0.02, -2.81], ["La", 2.79, -2.48, -0.02], ["La", 3.14, -0.02, 2.81], ["La", 0.0, 2.81, 3.14], ["La", 2.83, 3.14, 0.0], ["La", -3.16, -0.03, -2.84]], "-3": [["O", -2.08, 1.44, 1.17], ["O", 1.45, 1.17, -2.09], ["O", 1.18, -2.1, 1.45], ["O", -2.11, 0.84, -2.32], ["O", -2.31, -2.12, 0.84], ["O", 0.85, -2.33, -2.11], ["La", -0.52, 2.29, 2.62], ["La", 2.3, 2.62, -0.53], ["La", 2.63, -0.53, 2.3], ["O", 0.63, 3.61, 0.96], ["O", 0.96, 0.62, 3.61], ["O", 3.61, 0.95, 0.62], ["La", -3.05, -0.49, 2.28], ["La", -0.48, 2.28, -3.05], ["La", 2.29, -3.06, -0.48], ["La", -3.38, 1.99, -0.59]]}}}, "notes": {"on all the methods": ["Charges from +3 to −3 were calculated, in a supercell of 80 atoms whose images lie 11.4 Å apart. There, at one mean-value k-point, away from Γ, VASP relaxed 114 defect structures with PBEsol, and then, with r²SCAN, the best at each charge that the defect held. A relaxation stops, often at its first step in the second functional, once it is predicted to gain under 4 meV more in the first or 8 meV in the second (16 after its first step), and that gain is counted. One that runs out of steps may have up to 50 meV left. The size correction (after Kumagai and Oba) uses a static permittivity of 17.3. Of the structures in PBEsol, 40 began from random distortions on the reported site, at charges of +2, +1, 0, −1, −2 and −3, and 15 of these came to no usable end. Where PBEsol left other forms near the best there, the lowest few were relaxed in r²SCAN too. Last, twelve in PBEsol began from the best structure of a nearby charge. That stage found no clearly lower state that is counted. Since the first supercell's size can decide between close structures, three more of them, at a charge of −3, were relaxed in r²SCAN in a larger one too. No clearly lower state came of that. Each of two sites of La had its own search through the charges. The numbers here are for the site La1, on which the defect costs least in r²SCAN, to within 0.05 eV, at a charge of 0.", "Much of the conduction-band bottom lies on La, whose 4f levels r²SCAN misplaces, so the defect's levels are less sure than usual.", "The levels on the other site are only for information, and are from r²SCAN's energies in the first supercell, counted from HSE06's valence-band top. On La2 it costs 0.05 eV more in mid-gap, and has (+3/+2) at 0.50 eV; (+2/+1) at 0.63 eV; (+1/0) at 0.81 eV; (0/−1) at 0.90 eV.", "Only the nearest neighbours are listed, so longer bonds may be left out.", "An element's sites are numbered in the order in which the structure lists them.", "Every value leaves out spin–orbit coupling, which in r²SCAN hardly changes the host's gap.", "The host was relaxed with its symmetry kept. On a coarser k-mesh that both codes took, VASP's gap with the supercell's PAW files differs from our DFT code's in HSE06 by +0.018 eV (+0.4%), and in DD-RSH-CAM by −0.001 eV (+0.0%).", "DD-RSH-CAM's share of exact exchange comes from the electronic permittivity in r²SCAN, and wasn't made self-consistent. Fitted to the screening in the random-phase approximation on r²SCAN's bands, its inverse range is 1.35 Å⁻¹.", "The search can still miss a lower structure. In 91 settled defects of a random sample, twelve further random starting structures at each charge that they held lowered the least energy at some Fermi level by over 0.1 eV in 11, in r²SCAN's first supercell. The median of those falls was 0.4 eV (17% of the gap), and the largest 1.9 eV. Counting unstable charges too, 27 of 424 states fell by over 0.1 eV. This record's values include no such further random structures.", "To scale any error here, 0.1 eV is 2% of this crystal's gap in HSE06. The tests and other runs of ours that the methods' notes cite mostly used earlier builds of the programs."], "on r²SCAN": ["Aligned by the mean electrostatic potential, HSE06's valence-band top lies 0.67 eV below r²SCAN's, and its conduction-band bottom 0.35 eV above r²SCAN's, whose gap is 3.90 eV with the supercell's settings. Unless it is said below, a deep level stays put while those edges move, so its depth changes by that edge's shift.", "With r²SCAN, VASP also relaxed the states that are stable or nearly so in a larger supercell, of 160 atoms whose images lie 16.1 Å apart, and corrected them likewise. That changed their energies by +0.06 eV at +2, +0.02 eV at +1, +0.01 eV at 0, −0.02 eV at 0 with the hole trapped, +0.01 eV at −1, +0.01 eV at −2 and −0.09 eV at −3. The results include those changes, while the structures and the relaxation that follows a capture are the first cell's. Any other charge takes the change of the nearest one that was repeated without a trapped carrier. Counting from the valence-band top, the first cell alone gave (+2/+1) at 0.68 eV; (+1/0) at 0.70 eV; (0/−1) at 0.89 eV; (−1/−3) at 4.27 eV. Not all of that is settled.", "The level (+1/0) isn't settled, since if the localised hole comes out too deep, it comes out too near the valence band. The crossing (+1/−1) doesn't depend on that, and lies 0.79 eV above the valence-band top. At the level (0/−1) the hole is localised on a pair of O that were 3.13 Å apart. Its energy is taken from the orbital that it empties, in the distorted cell with that orbital filled, since r²SCAN would spread it out, and moves with the valence-band top from r²SCAN to HSE06. The level (−1/−3) takes more than one electron at once (negative U), and there the charge −2 lies 0.48 eV higher.", "At a charge of −1, it has 6 O at 2.43 to 2.50 Å, where La had 6 O at 2.45 Å. At a charge of +1, it has 4 O at 2.18 to 2.30 Å, where La had 6 O at 2.45 Å (of which 2 O are now 2.83 to 2.92 Å away), and lies 0.5 Å off the site, and one O atom has moved 1.4 Å off its site, and two O have formed a bond of 1.52 Å. At a charge of −3, it has 6 O at 2.79 to 3.26 Å, where La had 6 O at 2.45 Å, and lies 0.9 Å off the site. At a charge of +2, with one unpaired electron and 87% of the atoms' spin on three O, it has 4 O at 2.16 to 2.24 Å, where La had 6 O at 2.45 Å (of which 2 O are now 2.75 to 2.89 Å away), and lies 0.7 Å off the site, and one O atom has moved 1.6 Å off its site, and two O have formed a bond of 1.41 Å. At a charge of 0 the defect has the localised hole. It is shared by two O, which close from 3.13 to 2.77 Å and hold 44% and 32% of its orbital.", "At a charge of 0 the defect can capture an electron from the conduction-band bottom, which frees 4.00 eV. The atoms then move, by 2.6 amu^½ Å in mass-weighted distance, and give 0.95 eV to phonons, so the emission peaks at 3.05 eV. Of that relaxation, 0.31 eV is the correction for the cell's size, mostly for the ions' polarisation beyond it. The motion and its forces are only those within the cell. By the forces that set off that motion, the phonons' mean energy is 45 meV, and so the Huang–Rhys factor is 21. That makes the band 0.49 eV wide at half its height in the cold, and 0.58 eV at 300 K. The two states' parabolas cross 2.4 eV up, which is the classical barrier to capture without light. Any error in HSE06's gap passes into these energies. Stiff modes rule the phonons' mean energy, so the Huang–Rhys factor is a lower bound. In our tests of an earlier version of this method in GaN, emission peaks were 0.15 to 0.9 eV too low, or 4 to 26% of its gap.", "At a charge of +2 the last hole lies on the host, is repelled by the defect, and is bound by less than the valence-band top moves from r²SCAN to HSE06, so that charge isn't counted. By this method a hole also traps itself in the perfect crystal, by 0.36 eV, so no more than the rest of its depth binds it to the defect. Whether a charge more positive than +1 is stable isn't known, since that turns on an energy that this method can't give.", "These numbers aren't settled, and are only for information. With the Fermi level at the valence-band top, the formation energy came out at 2.04 eV at a charge of +3 and 0.86 eV at +2. Counted from the valence-band top, the runs put the level (+2/+1) at 0.63 eV and the level (+1/0) at 0.66 eV.", "O₂ is taken as no richer than at 1000 K and 1 bar, and all else is at 0 K. With the Fermi level less than 1.84 eV below the conduction-band bottom its energy is below zero, so it would form until it had pushed the Fermi level back.", "The charge 0 is stable by only 0.13 eV, which is within this method's error, so it may not be stable at all. HSE06 often makes so wide a gap too narrow, by a few tenths of an eV or, in the widest, by over 2 eV, so levels may lie further from one edge or both than is given, and one just inside the true gap may be missed. The edges' error also passes into the formation energies of charged states, and of those with a shallow or localised carrier.", "The chemical potentials rest on energies at 0 K in r²SCAN, by our DFT code, of the elements, the host and any competing phases, each relaxed within its symmetry and searched for lower magnetic states in small cells. Those phases were picked from lists of known and predicted crystals by earlier calculations and learned potentials' estimates, so one may have been missed. Unmeasured cells that seem to be only the host with a little of the guest weren't counted.", "Between the charges +2 and +1 this Cd's Bader charge changes by only 0.01 e, so the carriers that make that difference probably lie mostly on the host's atoms.", "Between the charges +1 and −1 this Cd's Bader charge changes by only 0.03 e, so the carriers that make that difference probably lie mostly on the host's atoms.", "This Cd has no valence electron left to give once the defect's charge is −1, so at +1 the further holes are on the host's atoms."], "on HSE06": ["Our DFT code then relaxed the perfect cell and nine of the defect's structures in HSE06, on the same lattice. The perfect cell's atoms moved by up to 0.01 Å, which gained 0.01 eV, and the defect's structures were given the same moves beforehand. The valence-band top and the gap of 4.94 eV are HSE06's by our DFT code for the crystal's own cell, whose atoms were relaxed likewise, but on a k-mesh and with its symmetry kept. That widened the gap by 0.02 eV.", "A charge of +3 isn't counted, since its last carriers may belong to the host, and stay near the defect only in so small a cell. But it may be a real state of the defect.", "A charge of +2 isn't counted, since in r²SCAN the last carrier at +2 lies on the host, and is repelled by the defect.", "At each structure's end our DFT code searched for a lower electronic state, with the net spin free. The atoms were held in that search, so it can miss a state that is lower only once they have moved. For the states that count it found none more than 0.03 eV lower.", "At a charge of 0 the defect was also relaxed from the structure and spin that it has in DD-RSH-CAM, which gave no clearly lower state that it holds tightly.", "With r²SCAN, VASP also relaxed the states that are stable or nearly so in a larger supercell, of 160 atoms whose images lie 16.1 Å apart, and corrected them likewise. That changed their energies by +0.06 eV at +2, +0.02 eV at +1, −0.02 eV at 0, +0.01 eV at −1, +0.01 eV at −2 and −0.09 eV at −3. HSE06 wasn't run in that cell, and its energies at those charges are given the same changes. Any other charge takes the change of the nearest one that was repeated without a trapped carrier. Where its own hole is spread and not trapped, that state takes the change of the one without it.", "As the Fermi level rises through the gap, the defect's charge seems to go from +3 to +2, then +1, then −1, then −3. (+3/+2) isn't settled, and came out 0.51 eV above the valence-band top and 4.44 eV below the conduction-band bottom. (+2/+1) isn't settled, and came out 0.68 eV above the valence-band top and 4.26 eV below the conduction-band bottom. (+1/−1) lies 0.98 eV above the valence-band top and 3.97 eV below the conduction-band bottom. It takes more than one electron at once (negative U), and there the charge 0 lies 0.27 eV higher. (−1/−3) lies 4.23 eV above the valence-band top and 0.72 eV below the conduction-band bottom. It takes more than one electron at once (negative U), and there the charge −2 lies 0.50 eV higher.", "Counting from the valence-band top, the study from r²SCAN's energies, in HSE06's gap of 4.92 eV on r²SCAN's structure, has (+2/+1) at 0.63 eV; (+1/0) unsettled at 0.66 eV; (0/−1) at 0.93 eV; (−1/−3) at 4.22 eV. That study's energy at a charge of 0 isn't plain r²SCAN's, whose self-interaction tends to spread a carrier. The trapped hole's energy is taken from its orbital, as calculated in the same structure without that carrier. Not all of that study's levels are settled.", "At a charge of −1, it has 6 O at 2.44 to 2.50 Å, where La had 6 O at 2.45 Å. At a charge of +1, it has 4 O at 2.18 to 2.30 Å, where La had 6 O at 2.45 Å (of which 2 O are now 2.80 to 2.99 Å away), and lies 0.5 Å off the site, and one O atom has moved 1.4 Å off its site, and two O have formed a bond of 1.49 Å. At a charge of −3, it has 6 O at 2.81 to 3.25 Å, where La had 6 O at 2.45 Å, and lies 0.9 Å off the site. At a charge of +2, with one unpaired electron and 90% of the atoms' spin on two O, it has 4 O at 2.14 to 2.26 Å, where La had 6 O at 2.45 Å (of which 2 O are now 2.84 to 2.95 Å away), and lies 0.7 Å off the site, and one O atom has moved 1.7 Å off its site, and two O have formed a bond of 1.31 Å. At a charge of +3, it has 4 O at 2.12 to 2.32 Å, where La had 6 O at 2.45 Å (of which 2 O are now 2.75 to 2.89 Å away), and lies 0.9 Å off the site, and one O atom has moved 1.6 Å towards the defect's site, and two O have formed a bond of 1.43 Å.", "The defect's own relaxation in HSE06 gained 1.75 eV at +3, 0.23 eV at +2, 0.04 eV at +1, 0.03 eV at 0, 0.01 eV at −1, 0.01 eV at −2 and 0.01 eV at −3. With self-interaction taken out, the study in r²SCAN traps a hole 0.93 eV from the valence-band top, at a charge of 0. Methods can differ by half an eV or more on such a carrier, even on one structure.", "The following capture's numbers are only for information, and aren't settled, since one of its two states isn't counted as stable. At a charge of 0 the defect can capture an electron from the conduction-band bottom, which frees 4.24 eV. Of that relaxation, 0.33 eV is the correction for the cell's size, mostly for the ions' polarisation beyond it. The motion and its forces are only those within the cell. By the forces that set off that motion, the phonons' mean energy is 43 meV, and so the Huang–Rhys factor is 26. That makes the band 0.52 eV wide at half its height in the cold, and 0.63 eV at 300 K. The two states' parabolas cross 2.1 eV up, which is the classical barrier to capture without light. Any error in HSE06's gap passes into these energies. This capture is at the level (0/−1), 0.71 eV above the valence-band top and 4.24 eV below the conduction-band bottom. That isn't among the levels above, since the state at a charge of 0 misses being stable by 0.27 eV where it comes nearest. In that state, with one unpaired electron and 87% of the atoms' spin on two O, it has 6 O at 2.33 to 2.56 Å, where La had 6 O at 2.45 Å.", "HSE06 often makes so wide a gap too narrow, by a few tenths of an eV or, in the widest, by over 2 eV, so levels may lie further from one edge or both than is given, and one just inside the true gap may be missed.", "The search can miss holes that are trapped on separate anions, and the hybrid was given a further start for them only where its notes say so, on one choice of atoms. So a state with several holes may lie lower than any here, by some tenths of an eV or more, which would move or add levels on the valence band's side.", "This Cd has no valence electron left to give once the defect's charge is −1, so at +1 and +3 the further holes are on the host's atoms."], "on DD-RSH-CAM": ["Our DFT code then relaxed the perfect cell and nine of the defect's structures in DD-RSH-CAM, on the same lattice. The perfect cell's atoms moved by up to 0.01 Å, which gained 0.02 eV, and the defect's structures were given the same moves beforehand. The valence-band top and the gap of 6.22 eV are DD-RSH-CAM's by our DFT code for the crystal's own cell, whose atoms were relaxed likewise, but on a k-mesh and with its symmetry kept. That widened the gap by 0.03 eV. DD-RSH-CAM's share of exact exchange falls from 100% at short range to 25% at long range, which is the inverse of the crystal's electronic permittivity, and is half way between at 0.4 Å.", "A charge of +3 isn't counted, since its last carriers may belong to the host, and stay near the defect only in so small a cell. But it may be a real state of the defect.", "A charge of +2 isn't counted, since in r²SCAN the last carrier at +2 lies on the host, and is repelled by the defect.", "At each structure's end our DFT code searched for a lower electronic state, with the net spin free. The atoms were held in that search, so it can miss a state that is lower only once they have moved. For the states that count it found none more than 0.03 eV lower.", "At a charge of 0 the defect was also relaxed from the structure and spin that it has in HSE06, which gave no clearly lower state that it holds tightly.", "With r²SCAN, VASP also relaxed the states that are stable or nearly so in a larger supercell, of 160 atoms whose images lie 16.1 Å apart, and corrected them likewise. That changed their energies by +0.06 eV at +2, +0.02 eV at +1, −0.02 eV at 0, +0.01 eV at −1, +0.01 eV at −2 and −0.09 eV at −3. DD-RSH-CAM wasn't run in that cell, and its energies at those charges are given the same changes. Any other charge takes the change of the nearest one that was repeated without a trapped carrier. Where its own hole is spread and not trapped, that state takes the change of the one without it.", "As the Fermi level rises through the gap, the defect's charge seems to go from +3 to +2, then +1, then −1, then −3. (+3/+2) isn't settled, and came out 1.37 eV above the valence-band top and 4.84 eV below the conduction-band bottom. (+2/+1) isn't settled, and came out 1.75 eV above the valence-band top and 4.47 eV below the conduction-band bottom. (+1/−1) lies 1.98 eV above the valence-band top and 4.23 eV below the conduction-band bottom. It takes more than one electron at once (negative U), and there the charge 0 lies 0.10 eV higher. (−1/−3) lies 5.19 eV above the valence-band top and 1.02 eV below the conduction-band bottom. It takes more than one electron at once (negative U), and there the charge −2 lies 0.49 eV higher.", "Counting from the valence-band top, the study from r²SCAN's energies, in HSE06's gap of 4.9 eV, has (+2/+1) at 0.63 eV; (+1/0) unsettled at 0.66 eV; (0/−1) at 0.93 eV; (−1/−3) at 4.22 eV. That puts (+2/+1) 4.29 eV, (0/−1) 4.00 eV and (−1/−3) 0.71 eV below HSE06's conduction-band bottom. That study's energy at a charge of 0 isn't plain r²SCAN's, whose self-interaction tends to spread a carrier. The trapped hole's energy is taken from its orbital, as calculated in the same structure without that carrier. Not all of that study's levels are settled.", "At a charge of −1, it has 6 O at 2.44 to 2.50 Å, where La had 6 O at 2.45 Å. At a charge of +1, it has 4 O at 2.18 to 2.28 Å, where La had 6 O at 2.45 Å (of which 2 O are now 2.80 to 3.05 Å away), and lies 0.5 Å off the site, and one O atom has moved 1.5 Å off its site, and two O have formed a bond of 1.46 Å. At a charge of −3, it has 6 O at 2.81 to 3.25 Å, where La had 6 O at 2.45 Å, and lies 0.9 Å off the site. At a charge of +2, with one unpaired electron and 95% of the atoms' spin on two O, it has 4 O at 2.14 to 2.26 Å, where La had 6 O at 2.45 Å (of which 2 O are now 2.89 to 2.95 Å away), and lies 0.7 Å off the site, and one O atom has moved 1.7 Å off its site, and two O have formed a bond of 1.28 Å. At a charge of +3, it has 4 O at 2.13 to 2.31 Å, where La had 6 O at 2.45 Å (of which 2 O are now 2.69 to 2.86 Å away), and lies 0.8 Å off the site, and one O atom has moved 1.6 Å towards the defect's site, and two O have formed a bond of 1.41 Å.", "The defect's own relaxation in DD-RSH-CAM gained 3.03 eV at +3, 0.48 eV at +2, 0.09 eV at +1, 0.56 eV at 0, 0.02 eV at −1, 0.02 eV at −2 and 0.03 eV at −3. With self-interaction taken out, the study in r²SCAN traps a hole 0.93 eV from the valence-band top, at a charge of 0. Methods can differ by half an eV or more on such a carrier, even on one structure.", "The following capture's numbers are only for information, and aren't settled, since one of its two states isn't counted as stable. At a charge of 0 the defect can capture an electron from the conduction-band bottom, which frees 4.33 eV. The atoms then move, by 4.5 amu^½ Å in mass-weighted distance, and give 1.37 eV to phonons, so the emission peaks at 2.96 eV. Of that relaxation, 0.33 eV is the correction for the cell's size, mostly for the ions' polarisation beyond it. The motion and its forces are only those within the cell. By the forces that set off that motion, the phonons' mean energy is 41 meV, and so the Huang–Rhys factor is 34. That makes the band 0.56 eV wide at half its height in the cold, and 0.69 eV at 300 K. The two states' parabolas cross 1.6 eV up, which is the classical barrier to capture without light. Any error in DD-RSH-CAM's gap passes into these energies. This capture is at the level (0/−1), 1.88 eV above the valence-band top and 4.33 eV below the conduction-band bottom. That isn't among the levels above, since the state at a charge of 0 misses being stable by 0.10 eV where it comes nearest. In that state, with one unpaired electron and 86% of the atoms' spin on one O, it has 5 O at 2.27 to 2.48 Å, where La had 6 O at 2.45 Å (of which 1 O is now 2.78 Å away), and lies 0.3 Å off the site.", "In our tests on oxides of Zn, Cd or main-group metals, DD-RSH-CAM's gap was usually wider than the measured one, in nine of them by 0.7 eV on average. So this gap may be too wide, and levels may lie nearer one edge or both than is given.", "The search can miss holes that are trapped on separate anions, and the hybrid was given a further start for them only where its notes say so, on one choice of atoms. So a state with several holes may lie lower than any here, by some tenths of an eV or more, which would move or add levels on the valence band's side.", "This Cd has no valence electron left to give once the defect's charge is −1, so at +1 and +3 the further holes are on the host's atoms."]}, "run_times": ["HSE06 single point, with a search for lower states, in our DFT code (80 atoms): 20 s on one H100.", "HSE06 relaxation, with a search for lower states, in our DFT code (80 atoms): 20 s on one H100.", "HSE06 band edges of the host in our DFT code (40 atoms): 65 s on 16 vCPUs (Intel Xeon).", "HSE06 relaxation of the host's own cell in our DFT code (40 atoms): 213 s on 8 vCPUs (Intel Xeon).", "HSE06 band edges of the host in our DFT code (40 atoms): 107 s on 8 vCPUs (AMD EPYC).", "HSE06 relaxation, with a search for lower states, in our DFT code, 9 runs (80 atoms): 834 to 4,452 s each on 8 vCPUs (Intel Xeon).", "DD-RSH-CAM single point, with a search for lower states, in our DFT code, 2 runs (80 atoms): 378 to 868 s each on 8 vCPUs (AMD EPYC).", "DD-RSH-CAM relaxation, with a search for lower states, in our DFT code, 10 runs (80 atoms): 792 to 13,769 s each on 8 vCPUs (AMD EPYC, Intel Xeon).", "DD-RSH-CAM band edges of the host in our DFT code (40 atoms): 56 s on 16 vCPUs (AMD EPYC).", "DD-RSH-CAM relaxation of the host's own cell in our DFT code (40 atoms): 200 s on 8 vCPUs (AMD EPYC).", "DD-RSH-CAM band edges of the host in our DFT code (40 atoms): 292 s on 8 vCPUs (Intel Xeon).", "HSE06 single point, with a search for lower states, in our DFT code (80 atoms): 196 s on 8 vCPUs (AMD EPYC).", "HSE06 single point of a reference in our DFT code, 2 runs (2 to 4 atoms): 36 to 67 s each on 8 vCPUs (AMD EPYC).", "r²SCAN single point, with a search for lower states, in our DFT code, 6 runs (80 atoms): 71 to 214 s each on 8 vCPUs (AMD EPYC).", "r²SCAN single point of a reference in our DFT code, 2 runs (2 to 4 atoms): 3 to 5 s each on 8 vCPUs (AMD EPYC).", "G₀W₀ of the host in our DFT code (40 atoms): 53 s on 16 vCPUs (AMD EPYC).", "G₀W₀ of a doped supercell in our DFT code, 3 runs (80 atoms): 121 to 145 s each on 16 vCPUs (AMD EPYC)."]}